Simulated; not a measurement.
{"formula": "K3Ta2AsS11", "space_group": "Cc", "property": "surface energy and band edges", "of": {"face": "(1 1 0)", "terminations": ["S, with S at 0.96 Å and S at 1.05 Å beneath it as cut", "S, with S at 0.49 Å and S at 1.00 Å beneath it as cut"]}, "method": {"name": "r²SCAN on a slab", "program": "dft"}, "notes": ["The cut isn't flat, but goes round some atoms.", "The slab's two sides differ, so its energy and stress are their means, and any pair of numbers is in the order of the terminations.", "The slab is bare and stoichiometric. A learned potential (PET-OMat) chose its cut.", "The values leave out spin–orbit coupling.", "The remaining notes are on the crystal's structure and ground state.", "The gap in r²SCAN is typically 20 to 30% too narrow, by our tests."], "caution": "Some of these results are doubtful; see the notes after them.", "values": {"mean_surface_energy_J_per_m2": null, "ionisation_energy_eV": null, "electron_affinity_eV": null}, "structure": {"cell": {"a": 14.444, "b": 12.679, "c": 9.607, "beta": 99.81}, "sites": [["K", "4a", 0, 0.0661, 0], ["K", "4a", 0.1236, 0.413, 0.7592], ["K", "4a", 0.2455, 0.0709, 0.6598], ["Ta", "4a", 0.1998, 0.23, 0.2801], ["Ta", "4a", 0.3892, 0.2914, 0.098], ["As", "4a", 0.4626, 0.1496, 0.8344], ["S", "4a", 0.0368, 0.1667, 0.6865], ["S", "4a", 0.0974, 0.3024, 0.0721], ["S", "4a", 0.1176, 0.3488, 0.4263], ["S", "4a", 0.1327, 0.0803, 0.3324], ["S", "4a", 0.2048, 0.2047, 0.0263], ["S", "4a", 0.3028, 0.4562, 0.0386], ["S", "4a", 0.3077, 0.4066, 0.2444], ["S", "4a", 0.3315, 0.2506, 0.4795], ["S", "4a", 0.3668, 0.1666, 0.3103], ["S", "4a", 0.4001, 0.3104, 0.844], ["S", "4a", 0.4066, 0.0993, 0.0324]], "relaxed_in": "r²SCAN", "starting_structure": "a measured one from the Crystallography Open Database", "slab": {"atoms": 102, "thickness_A": 28.4, "surface_cell": {"a": 9.61, "b": 9.61, "gamma": 82.6}}}, "ground_state": {"method": "r²SCAN", "program": "dft", "energy_above_hull_meV_per_atom": 0, "magnetic_order": "none"}, "notes_on_the_results": {"notes": ["As cut, the slab has an electric field inside, from a polar cut or from charge that passes between its sides, and it wasn't relaxed. Another termination of this face needn't have one. Such a field tilts a slab's levels, and makes its energy depend on its thickness. So its figures are unreliable, and none is given as a value.", "The cut breaks 12.0 K–S (3.25 to 3.75 Å) and 1.1 Ta–S (2.49 Å) bonds per nm², besides 2.2 K–S (3.98 to 4.02 Å) contacts, for the two new faces together.", "The remaining notes are on the crystal's structure and ground state.", "Its volume ends 5% larger than in the measured structure from which it began, which is beyond the usual error."], "on_the_method": {"known_error": "None applies, since it gives no value."}}, "run_times": {"this_property": ["The learned potential PET-OMat, first guess at the structure, which DFT may not use (34 atoms): 16 s on 4 vCPUs (AMD EPYC).", "The learned potential PET-OMat, screening and relaxations of candidate slabs, 4 runs (at most 128 atoms): from 81 s (1 face) to 8.2 min (13 faces) on 16 vCPUs, summing to 13 min.", "r²SCAN relaxation in a fixed cell, 6 runs (4 k-points, cell with vacuum): from 67 s (68 atoms, 8 steps) to 3.1 min (102 atoms, 11 steps) on 16 vCPUs (Intel Xeon), summing to 12 min.", "r²SCAN single point, 26 runs: from 18 s (34 atoms, 24 k-points) to 11 min (102 atoms, 36 k-points, cell with vacuum) on 16 vCPUs (Intel Xeon), summing to 74 min.", "r²SCAN single point with band energies, 3 runs (102 atoms, bands at 14 k-points, cell with vacuum): from 3.8 min to 4.7 min (both of those: 6 k-points) on 16 vCPUs (Intel Xeon), summing to 13 min.", "r²SCAN single point with band energies, 2 runs (34 atoms, 12 k-points, bands at 1 k-point): 49 s each on 4 vCPUs (Intel Xeon).", "HSE06 single point with band energies (34 atoms, 12 k-points, bands at 3 k-points): 68 s on 32 vCPUs (Intel Xeon).", "HSE06 single point, 3 runs (68 atoms, cell with vacuum): from 1.7 min (2 k-points) to 5.1 min (4 k-points) on 16 vCPUs (Intel Xeon), summing to 9.5 min.", "Together these used 33 vCPU-hours.", "These runs were for 8 cuts of its faces together."]}}